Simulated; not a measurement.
{"formula": "NaSrPt6B2", "space_group": "P6/mmm", "property": "relaxed structure and formation energy", "method": {"name": "r²SCAN", "program": "our DFT code", "known_error": "On alloys and other crystals with few anions or none in our tests, it missed measured formation enthalpies by 0.05 eV per atom and volumes by 1.5% on average. Its competing phases and elements may have used any of our builds. Put on one zero, their energies agreed within 0.13 meV per atom in nine of ten, but about one magnetic run in fifty ended in another state."}, "notes": ["A learned potential took the relaxation's first steps, and DFT finished it. No distortion of lower symmetry was looked for, except any that an order of spins or orbitals brings, so the crystal may be unstable against one.", "The values with spin–orbit coupling rest on a further run, with no atom moved. All the others leave it out. In our tests on six compounds, our DFT code and VASP differed by 0.01 eV per atom on average in the coupling's effect on the formation energy.", "The hull is built from a list of measured and predicted phases of these elements, in the same method. Most of those were relaxed by a learned potential and then loosely by DFT, which in a few left the potential's cell as it was.", "In our tests the cohesive energies of 22 transition metals missed by 0.4 eV per atom on average, and a compound carries its elements' errors in proportion.", "The states at the Fermi level are averaged over about 0.1 eV.", "Our list of phases has no other structure of this formula, so none was compared."], "values": {"formation_energy_eV_per_atom": -0.618, "energy_above_hull_meV_per_atom": 19, "cohesive_energy_eV_per_atom": 5.55, "band_gap_eV": 0.0, "states_at_fermi_level_per_eV_per_atom": 0.27, "unenhanced_sommerfeld_coefficient_mJ_per_K2_per_mol_of_atoms": 0.64, "density_g_per_cm3": 14.08, "volume_Å3_per_atom": 15.36, "magnetic_order": "none", "formation_energy_with_spin_orbit_eV_per_atom": -0.583, "band_gap_with_spin_orbit_eV": 0.0, "states_at_fermi_level_with_spin_orbit_per_eV_per_atom": 0.3, "dimensions_of_bonding": 3, "is_polar": false, "nearest_neighbours_Å": {"Pt–B": 2.18, "Na–Sr": 2.81}, "neighbours": {"Na": "2 Sr at 2.81 Å (180° apart) and 12 Pt at 3.12 Å", "Sr": "2 Na at 2.81 Å (180° apart) and 12 Pt at 3.16 Å", "Pt": "2 B at 2.18 Å (96° apart), 6 Pt (1 at 2.71, 4 at 2.81 and 1 at 2.91 Å), 2 Na at 3.12 Å and 2 Sr at 3.16 Å", "B": "6 Pt at 2.18 Å [BPt₆ trigonal prism]"}, "lowest_mixture_of_other_formulas": [{"formula": "NaPt3B", "space_group": "P6/mmm", "share_of_atoms": 0.432, "formation_energy_eV_per_atom": -0.505, "structure_is_from": "the Materials Project"}, {"formula": "Sr3Pt7B2", "space_group": "R-3m", "share_of_atoms": 0.327, "formation_energy_eV_per_atom": -0.859, "structure_is_from": "OQMD"}, {"formula": "SrPt6B2", "space_group": "P6/mmm", "share_of_atoms": 0.164, "formation_energy_eV_per_atom": -0.614, "structure_is_by_analogy": true}, {"formula": "Na3Pt9B5", "space_group": "Cmcm", "share_of_atoms": 0.077, "formation_energy_eV_per_atom": -0.479, "structure_is_from": "the Materials Project"}], "energy_above_that_mixture_meV_per_atom": 19}, "structure": {"cell": {"a": 5.614, "c": 5.627}, "sites": [["Na", "1a", 0, 0, 0], ["Sr", "1b", 0, 0, 0.5], ["Pt", "6i", 0.5, 0, 0.2411], ["B", "2d", "1/3", "2/3", 0.5]], "relaxed_in": "r²SCAN", "before_relaxation": {"source": "a calculated one, made by putting other elements into a structure from the Materials Project or the Crystallography Open Database and relaxing it with the learned potential PET-OMat", "space_group": "P6/mmm", "cell": {"a": 5.651, "c": 5.678}, "sites": [["Na", "1a", 0, 0, 0], ["Sr", "1b", 0, 0, 0.5], ["Pt", "6i", 0.5, 0, 0.2416], ["B", "2d", "1/3", "2/3", 0.5]]}}, "notes_on_the_results": {"notes": ["The formation energy is relative to bcc Na, fcc Sr (ferromagnetic in r²SCAN, unlike the real metal; the moments lower that metal by about 8 meV per Sr atom), fcc Pt and α-rhombohedral B.", "No lower state came from starting with parallel spins."]}, "run_times": {"relaxation_and_ground_state": ["The learned potential PET-MAD, first guess at the structure, which DFT may not use (10 atoms): 15 s on 4 vCPUs (Intel Xeon).", "Our DFT code, r²SCAN single point, 5 runs (10 atoms): from 12 s (4×4×4 k-mesh, spin-polarised) to 22 s (9×9×9 k-mesh) on 4 vCPUs (Intel Xeon), summing to 85 s.", "Our DFT code, r²SCAN relaxation, 2 runs (10 atoms): 6 s (7×7×7 k-mesh, 6 steps) and 15 s (9×9×9 k-mesh, 4 steps) on 16 vCPUs (Intel Xeon).", "Our DFT code, r²SCAN single point with band energies (10 atoms, 7×7×7 k-mesh, bands at 133 k-points): 11 s on 16 vCPUs (Intel Xeon).", "Our DFT code, r²SCAN single point with density of states (10 atoms, 5×5×5 k-mesh, 10×10×10 k-mesh for the density of states): 11 s on 4 vCPUs (Intel Xeon).", "Our DFT code, r²SCAN+SOC single point with density of states (10 atoms, 5×5×5 k-mesh, 10×10×10 k-mesh for the density of states): 26 s on 16 vCPUs (Intel Xeon).", "Together these used 23 vCPU-minutes."]}}